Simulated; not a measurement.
{"formula": "Ti8ON7", "space_group": "Fm-3m", "property": "vacancy", "of": {"defect": "Ti vacancy", "site": ["Ti", "24e", 0.2612, 0, 0], "charge": 0}, "method": {"name": "r²SCAN supercell, relaxed in a fixed cell", "program": "dft", "known_error": "In 25 pure metals the vacancy's energy was 0.3 eV from the measured one on average and up to 1.1 eV off; no alloy or metallic compound was checked, and of magnetic compounds only two oxides, whose O vacancies were 0.3 and 0.9 eV too high."}, "notes": ["It is in a supercell of 96 atoms that repeats every 10.4 Å.", "In the compound the chemical potential of Ti is at most its element's, and wherever it is lower, the vacancy costs less by as much.", "An element's sites are numbered in the order in which the structure lists them."], "structure": {"cell": {"a": 8.483}, "sites": [["Ti", "8c", 0.25, 0.25, 0.25], ["Ti", "24e", 0.2612, 0, 0], ["O", "4a", 0, 0, 0], ["N", "4b", 0.5, 0.5, 0.5], ["N", "24d", 0, 0.25, 0.25]], "relaxed_in": "r²SCAN", "starting_structure": "an ordered model of a disordered alloy, made by putting other elements into a structure from the Materials Project or the Crystallography Open Database and relaxing it with the learned potential PET-OMat"}, "values": {"formation_energy_with_its_atom_put_in_its_element_eV": 2.35, "the_same_with_no_atom_moved_eV": 3.27, "element_as": "ω-Ti (space group P6/mmm, lower in r²SCAN than its usual form)", "change_of_net_moment_muB": 0.0}, "ground_state": {"method": "r²SCAN", "program": "dft", "energy_above_hull_meV_per_atom": 2, "magnetic_order": "none"}, "notes_on_the_results": {"notes": ["Of the sites that DFT relaxed, the cheapest is Ti2.", "Relaxing moves the nearest atoms: 5 N by 0.06 Å outwards on average; 1 O by 0.11 Å outwards.", "A learned potential (PET-OMat) gave DFT its first guesses, and found no other low minimum by pushing the atoms around this vacancy. Also relaxed: Ti1, 0.68 eV higher (its largest move is Ti's 0.08 Å). That comparison is only on the relaxation's coarser k-points."]}, "run_times": {"this_property": ["The learned potential PET-OMat, relaxations of a supercell with a vacancy (95 atoms, 2 defect positions): 49 s on 16 vCPUs (AMD EPYC).", "r²SCAN relaxation in a fixed cell, 3 runs (3×3×3 k-mesh): from 89 s to 1.7 min (both of those: 95 atoms, 4 steps) on 16 vCPUs (AMD EPYC), summing to 4.8 min.", "r²SCAN single point, 7 runs (95 atoms): from 43 s (3×3×3 k-mesh) to 5.2 min (180 k-points) on 16 vCPUs (AMD EPYC), summing to 16 min.", "r²SCAN single point, 2 runs (16 atoms): 18 s (162 k-points) and 71 s (1,080 k-points) on 4 vCPUs (AMD EPYC).", "Together these used 6.0 vCPU-hours.", "Its runs, timed or not, include those on the perfect crystal, but not any shared ones behind its element's energy."]}}